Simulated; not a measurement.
{"formula": "YBS3", "space_group": "P2_1/c", "property": "electric field gradients and quadrupole couplings", "method": {"name": "r²SCAN", "program": "dft", "known_error": "In our tests on 74 crystals, 83 quadrupole couplings of various elements lay typically 10% from the measured ones, and within 25% four times in five, though small ones can be far off."}, "notes": ["The gradients are for atoms at rest. Vzz is the tensor's principal value of largest size. A coupling is the size of eQVzz/h, for the isotope's tabulated quadrupole moment Q (Stone, IAEA, INDC(NDS)-0833, 2021). A site's number counts its element's sites in the structure's order.", "The remaining notes are on the crystal's structure and ground state.", "The gap in r²SCAN is typically 20 to 30% too narrow, by our tests."], "caution": "Some of these results are doubtful; see the notes after them.", "values": {"sites": {"Y": {"Vzz_1e21_V_per_m2": -4.54, "asymmetry": 0.52}, "B": {"Vzz_1e21_V_per_m2": 2.63, "asymmetry": 0.11, "Vzz_axis": "at 86° to its shortest bond (to S)", "isotope": "11B", "quadrupole_coupling_size_MHz": 2.58, "highest_NQR_line_MHz": 1.29}, "S1": {"Vzz_1e21_V_per_m2": 7.59, "asymmetry": 0.4, "isotope": "33S", "quadrupole_coupling_size_MHz": 12.7, "highest_NQR_line_MHz": 6.54}, "S2": {"Vzz_1e21_V_per_m2": 6.8, "asymmetry": 0.94, "isotope": "33S", "quadrupole_coupling_size_MHz": 11.4, "highest_NQR_line_MHz": 6.5}, "S3": {"Vzz_1e21_V_per_m2": -8.83, "asymmetry": 0.85, "isotope": "33S", "quadrupole_coupling_size_MHz": 14.8, "highest_NQR_line_MHz": 8.26}}}, "structure": {"cell": {"a": 6.262, "b": 7.133, "c": 10.463, "beta": 124.07}, "sites": [["Y", "4e", 0.2028, 0.1282, 0.2474], ["B", "4e", 0.1972, 0.6521, 0.0936], ["S", "4e", 0.0617, 0.1973, 0.9321], ["S", "4e", 0.2756, 0.6855, 0.9523], ["S", "4e", 0.3843, 0.0041, 0.7551]], "relaxed_in": "r²SCAN", "starting_structure": "a calculated one from the Alexandria database"}, "ground_state": {"method": "r²SCAN", "program": "dft", "energy_above_hull_meV_per_atom": 28, "magnetic_order": "none"}, "notes_on_the_results": {"notes": ["Among the atoms of B, Vzz lies along 2 different directions.", "By Löwdin's projections, B's p orbital along the axis of Vzz holds 0.59 electrons, and the two across it 0.84 each on average. These counts move charge from anions to cations, so they compare only between sites with like neighbours, and to about 0.03 electron. In our tests such counts followed large changes of a gradient, but not always those of about 10%.", "Where the asymmetry is near 1, Vzz's sign and axis say little."]}, "run_times": {"this_property": ["r²SCAN single point with electric field gradients (20 atoms, 120 k-points): 7 s on 16 vCPUs (AMD EPYC).", "r²SCAN single point (20 atoms, 120 k-points): 10 s on 16 vCPUs (AMD EPYC).", "Together these used 4.5 vCPU-minutes."]}}